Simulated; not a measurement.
{"formula": "CaPdAu2Ga4", "space_group": "R-3m", "property": "electric field gradients and quadrupole couplings", "method": {"name": "r²SCAN", "program": "our DFT code", "known_error": "These runs use's own PAW data, which differ from the ground state's."}, "notes": ["The gradients are for atoms at rest. Vzz is the tensor's principal value of largest size. A coupling is the size of eQVzz/h, for the isotope's tabulated quadrupole moment Q (Stone, IAEA, INDC(NDS)-0833, 2021). A site's number counts its element's sites in the structure's order.", "Spin–orbit coupling is left out, which can move the gradients at and beside Au. In our tests it moved some heavy elements' by next to nothing, and Bi's in Bi₂Se₃ by over half."], "caution": "Some of these results are doubtful; see the notes after them.", "values": {"sites": {"Ca": {"Vzz_1e21_V_per_m2": -0.8, "asymmetry": 0.0, "isotope": "43Ca", "quadrupole_coupling_size_MHz": 0.792, "highest_NQR_line_MHz": 0.17}, "Pd": {"Vzz_1e21_V_per_m2": 1.67, "asymmetry": 0.0, "isotope": "105Pd", "quadrupole_coupling_size_MHz": 26.6, "highest_NQR_line_MHz": 7.97}, "Au": {"Vzz_1e21_V_per_m2": 25.9, "asymmetry": 0.0, "Vzz_axis": "along c", "isotope": "197Au", "quadrupole_coupling_size_MHz": 343, "highest_NQR_line_MHz": 171}, "Ga1": {"Vzz_1e21_V_per_m2": 9.02, "asymmetry": 0.0, "isotope": "69Ga", "quadrupole_coupling_size_MHz": 37.3, "highest_NQR_line_MHz": 18.7}, "Ga2": {"Vzz_1e21_V_per_m2": 2.17, "asymmetry": 0.0, "isotope": "69Ga", "quadrupole_coupling_size_MHz": 8.97, "highest_NQR_line_MHz": 4.49}}}, "structure": {"cell": {"a": 4.342, "c": 28.558}, "sites": [["Ca", "3a", 0, 0, 0], ["Pd", "3b", 0, 0, 0.5], ["Au", "6c", 0, 0, 0.2662], ["Ga", "6c", 0, 0, 0.1375], ["Ga", "6c", 0, 0, 0.4101]], "relaxed_in": "r²SCAN", "starting_structure": "a calculated one from the Alexandria database"}, "ground_state": {"method": "r²SCAN", "program": "our DFT code", "energy_above_hull_meV_per_atom": 130, "magnetic_order": "none"}, "notes_on_the_results": {"notes": ["By Löwdin's projections in our DFT code, Au's d orbitals hold 9.62 electrons, and dxy + dx²−y² − (dxz + dyz)/2 − dz² is −0.09, with z along the axis of Vzz. These counts move charge from anions to cations, so they compare only between sites with like neighbours, and to about 0.03 electron. A positive imbalance makes Vzz more positive, but uneven p orbitals, which aren't counted, often outweigh it.", "The gradient at Pd is what is left of large parts that cancel. In our repeats of gradients over 0.3 × 10²¹ V/m² that passed our other checks, our DFT code's and VASP's sizes differed by over a quarter at 3 of 36 sites of Pd.", "The gradient at Au is less sure than the known error says. Those of linear gold(I) were 11 to 38% too small, and those of square-planar gold(III) up to 1.9 mm/s off, most of all where the measured one is near zero.", "At Ca, Pd, Ga1 and Ga2, a coarser mesh of k-points may change the gradient by up to a quarter, or by 0.04 × 10²¹ V/m² where it is small."]}, "run_times": {"this_property": ["Our DFT code, r²SCAN single point with electric field gradients (8 atoms, 2,700 k-points): 53 s on 4 vCPUs (Intel Xeon).", "Our DFT code, r²SCAN single point with electric field gradients on a coarser k-mesh as a check (8 atoms, 1,350 k-points): 27 s on 4 vCPUs (Intel Xeon).", "Our DFT code, r²SCAN single point (8 atoms, 722 k-points): 33 s on 4 vCPUs (Intel Xeon).", "Together these used 7.5 vCPU-minutes."]}}